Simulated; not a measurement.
{"formula": "SrZn2", "space_group": "Imma", "property": "surface energy and work function", "of": {"face": "(0 1 0)", "terminations": ["Sr, with Zn at 1.39 Å beneath it as cut", "Zn, with Zn at 1.08 Å beneath it as cut"]}, "method": {"name": "r²SCAN on a slab", "program": "dft", "known_error": "In our r²SCAN tests, work functions were 0.2 eV too low on average and up to 0.7 (37 faces of 16 crystals), and five elements' mean surface energies within 21% of measurement; compounds' are untested."}, "notes": ["The surface stress is rough: in our test on one face of a metal, it went from 0.8 to 1.9 N/m with the mesh and the thickness.", "The cut breaks 33.1 Sr–Zn (3.21 to 3.52 Å) and 5.5 Zn–Zn (2.77 Å) bonds per nm², for the two new faces together.", "The slab's two sides differ, so its energy and stress are their means, and any pair of numbers is in the order of the terminations.", "The slab is bare and stoichiometric. A learned potential (PET-OMat) chose its cut and starting positions, from which r²SCAN relaxed it, with its middle held. A reconstruction may have been missed, and no other thickness was tried."], "caution": "Some of these results are doubtful; see the notes after them.", "values": {"mean_surface_energy_J_per_m2": 0.83, "work_function_eV": [2.67, 3.96], "mean_tensile_surface_stress_averaged_over_directions_N_per_m": 0.4, "outer_atoms_move_out_from_slab_middle_A": [{"Sr": 0.03}, {"Zn": -0.26}]}, "structure": {"cell": {"a": 4.753, "b": 7.712, "c": 7.637}, "sites": [["Sr", "4e", 0, 0.25, 0.0548], ["Zn", "8h", 0, 0.0703, 0.6624]], "relaxed_in": "r²SCAN", "starting_structure": "a measured one from the Crystallography Open Database", "slab": {"atoms": 24, "thickness_A": 15.4, "surface_cell": {"a": 4.75, "b": 7.64, "gamma": 90.0}}}, "ground_state": {"method": "r²SCAN", "program": "dft", "energy_above_hull_meV_per_atom": 0, "magnetic_order": "none"}, "notes_on_the_results": {"notes": ["Another cut of this face, which the learned potential puts about as low or lower, wasn't calculated to the end or failed a check."]}, "run_times": {"this_property": ["The learned potential PET-OMat, first guess at the structure, which DFT may not use (6 atoms): 11 s on 4 vCPUs (AMD EPYC).", "The learned potential PET-OMat, screening and relaxations of candidate slabs, 3 runs (at most 112 atoms): from 31 s (1 face) to 3.2 min (12 faces) on 16 vCPUs, summing to 4.2 min.", "r²SCAN relaxation in a fixed cell, 7 runs (cell with vacuum): from 20 s (18 atoms, 64 k-points, 5 steps) to 5.7 min (48 atoms, 28 k-points, 11 steps) on 16 vCPUs (AMD EPYC), summing to 14 min.", "r²SCAN single point, 13 runs: from 15 s (6 atoms, 12×12×12 k-mesh) to 3.5 min (48 atoms, 50 k-points, cell with vacuum) on 16 vCPUs (AMD EPYC), summing to 14 min.", "Together these used 8.5 vCPU-hours.", "These runs were for 7 cuts of its faces together."]}}